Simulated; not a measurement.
{"formula": "CaVO3", "space_group": "C2/c", "property": "effective masses", "method": {"name": "r²SCAN+U without spin–orbit coupling or phonons, as the bare bands' conductivity masses, averaged over each edge's carriers at 300 K", "program": "The DFT code and BoltzTraP2 26.3.1", "known_error": "We have no test on magnets or on bands as narrow as its holes', whose masses depend strongly on the functional and the U, and whose real carriers often hop as small polarons."}, "notes": ["A carrier's mass is the harmonic mean over directions.", "The distance to the next band is the least at one k-point, among the states within 0.1 eV of the edge.", "The moments are held in their order, which a real crystal may have lost at 300 K. Another order, even of nearly the same energy, can halve or double a heavy mass.", "These masses can depend strongly on the U, and with the same U two codes differed by a quarter in one of our tests. Real carriers in such a crystal may hop as small polarons, which are left out.", "The remaining notes are on the crystal's structure and ground state.", "r²SCAN+U can choose the wrong magnetic order, or give one to a crystal that really has none.", "A U can give moments to a compound with one d electron that really has none, as it does the metal SrVO₃, and VO₂, whose ions really pair.", "With a U, an order of the d orbitals can distort a crystal far more than it really does."], "caution": "Some of these results are doubtful; see the notes after them.", "values": {"electron_mass_mₑ": 0.73, "electron_masses_by_direction_mₑ": {"along c": 0.47, "along b": 0.54, "normal to the bc plane": 9.7}, "electron_density_of_states_mass_mₑ": 1.1, "effective_density_of_conduction_states_at_300_K_per_cm3": 3e+19, "distance_to_the_next_conduction_band_of_its_spin_eV": 0.71, "hole_mass_mₑ": 4.4, "hole_masses_by_direction_mₑ": {"along b": 3.9, "at 8° from c": 4.0, "at 8° from the normal to the bc plane": 5.6}, "hole_density_of_states_mass_mₑ": 17, "effective_density_of_valence_states_at_300_K_per_cm3": 1.8e+21, "distance_to_the_next_valence_band_of_its_spin_eV": 0.0}, "structure": {"cell": {"a": 9.351, "b": 5.31, "c": 5.215, "beta": 123.67}, "sites": [["Ca", "4e", 0, 0.2411, 0.25], ["V", "4c", 0.25, 0.25, 0], ["O", "4e", 0, 0.791, 0.25], ["O", "8f", 0.2335, 0.4425, 0.6896]], "relaxed_in": "r²SCAN+U (U = 1 eV on V)", "starting_structure": "a calculated one from the Open Quantum Materials Database"}, "ground_state": {"method": "r²SCAN+U", "program": "dft", "energy_above_hull_meV_per_atom": 11, "magnetic_order": "antiferromagnetic"}, "notes_on_the_results": {"notes": ["The gap of these bands, 0.21 eV, is well under HSE06's, 1.60, but HSE06 can overstate the gaps of such compounds, so either may be the nearer.", "The real crystal may be a metal, without these band edges.", "The magnetic cell is twice as large as the crystal's primitive cell. That folds the bands, so the next band can be the same one, brought from another wavevector.", "The remaining notes are on the crystal's structure and ground state.", "The starting structure has space group R-3c with 10 atoms in the primitive cell.", "The crystal lies 11 meV per atom above another structure of this formula, one from the Materials Project in space group P2_1/c.", "The search for the ground state also went on from the structure and moments of another calculation of this crystal, which had ended lower than its usual starts, and whose times aren't counted here. That calculation began from its own structure, in space group C2/c, which may have been a measured one."]}, "run_times": {"this_property": ["r²SCAN+U single point with band energies, 7 runs (20 atoms, 200 k-points, spin-polarised): from 23 s (bands at 1 k-point) to 1.9 min (bands at 303 k-points) on 16 vCPUs (Intel Xeon), summing to 5.5 min.", "BoltzTraP2, band interpolation and Boltzmann transport (20 atoms, 6 bands, 637 irreducible k-points): 24 s on 4 vCPUs (AMD EPYC).", "Together these used 90 vCPU-minutes."]}}